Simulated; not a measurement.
{"material": "amorphous Hf₅₁Zr₂₉Lu₁₂Si₈ oxynitride with 29% N", "nominal_atomic_percent": {"Hf": 18.93, "Lu": 4.45, "N": 18.24, "O": 44.65, "Si": 2.97, "Zr": 10.76}, "how_its_cells_were_made": "The learned potential PET-MAD-S 1.6 cooled 6 melts of about 102 atoms (starting temperature 4500 K) at 98 to 290 K/ps, with its pressure corrected to DFT's, to 45% of their starting temperature, and then to 300 K in a few ps. VASP, in r²SCAN+rVV10 without spin, then relaxed each glass's atoms and volume at 0 K. Springs kept the hot anions from pairing. So fast a quench leaves more disorder than a real glass has, and the composition may really crystallise or unmix.", "cell": "Number 6 of 6. One cell's values scatter about the glass's.", "atoms_in_the_cell": {"Hf": 20, "Lu": 5, "N": 19, "O": 47, "Si": 3, "Zr": 11}, "structure": {"method": "A learned potential's quench, last relaxed in r²SCAN+rVV10 by our DFT code.", "cubic_cell_side_angstrom": 11.152, "positions_angstrom": {"Hf": [[1.15, 0.98, 0.5], [10.48, 10.35, 5.67], [11.05, 8.52, 0.0], [4.54, 0.55, 1.41], [2.0, 0.6, 8.33], [4.54, 7.77, 1.55], [8.32, 4.41, 9.99], [3.03, 3.38, 9.77], [8.09, 1.25, 6.61], [9.79, 10.92, 8.72], [0.0, 7.19, 5.18], [3.29, 6.29, 4.06], [3.55, 5.82, 7.17], [0.71, 4.14, 4.51], [9.97, 1.08, 3.12], [3.41, 3.74, 1.89], [2.51, 6.52, 10.35], [11.04, 2.86, 8.95], [5.67, 9.72, 4.31], [3.01, 9.35, 5.91]], "Lu": [[7.24, 8.42, 6.8], [6.55, 2.03, 3.91], [6.86, 9.72, 10.58], [8.32, 1.32, 0.59], [0.86, 6.11, 1.88]], "N": [[1.57, 2.83, 7.92], [2.08, 4.69, 3.09], [4.29, 9.78, 0.89], [6.28, 0.63, 0.4], [3.24, 0.63, 6.08], [8.75, 10.28, 7.03], [4.65, 5.64, 2.24], [5.14, 9.43, 6.26], [7.36, 8.75, 4.46], [1.52, 7.32, 3.81], [3.86, 5.21, 9.2], [0.96, 8.83, 6.09], [4.84, 3.19, 3.34], [10.2, 8.73, 4.36], [5.27, 10.62, 9.23], [3.89, 1.84, 8.43], [2.6, 1.54, 1.98], [0.45, 11.14, 3.89], [9.86, 4.62, 8.64]], "O": [[5.34, 5.53, 4.83], [10.49, 3.05, 3.48], [8.22, 2.23, 2.58], [10.8, 8.03, 1.94], [8.91, 8.21, 0.1], [1.62, 2.44, 5.01], [6.59, 8.12, 1.05], [8.83, 10.62, 2.36], [6.45, 0.5, 5.52], [0.24, 0.83, 9.62], [10.49, 1.38, 1.15], [10.55, 9.13, 9.26], [2.54, 4.81, 0.3], [9.26, 4.22, 0.67], [7.19, 4.5, 3.38], [9.52, 1.77, 8.02], [1.8, 8.58, 10.06], [8.59, 10.91, 10.27], [10.55, 5.58, 3.47], [2.59, 7.35, 1.26], [7.3, 6.0, 10.83], [6.83, 4.73, 8.6], [2.46, 4.87, 5.72], [2.72, 9.81, 7.97], [6.85, 8.13, 8.97], [7.57, 2.63, 10.24], [4.31, 2.6, 0.01], [2.0, 6.7, 8.26], [0.86, 10.11, 1.04], [8.29, 6.04, 6.67], [4.55, 8.12, 3.5], [4.37, 7.57, 10.41], [1.17, 2.89, 10.6], [10.73, 5.1, 6.0], [0.34, 11.02, 7.31], [2.61, 0.26, 10.29], [5.5, 6.57, 7.29], [5.31, 0.3, 3.19], [0.45, 6.61, 10.9], [9.33, 0.88, 5.03], [6.63, 1.41, 7.98], [10.5, 7.13, 7.34], [4.69, 4.01, 6.82], [7.41, 3.07, 5.78], [3.35, 7.35, 5.87], [8.41, 6.58, 2.12], [2.82, 9.99, 3.97]], "Si": [[9.8, 5.63, 7.27], [5.58, 4.76, 3.37], [7.87, 7.13, 0.72]], "Zr": [[8.71, 8.69, 2.97], [6.56, 4.76, 6.48], [5.8, 6.43, 9.29], [9.04, 4.38, 2.62], [5.1, 0.19, 7.21], [3.12, 2.75, 6.5], [5.72, 1.61, 9.81], [3.66, 9.64, 10.11], [0.98, 9.23, 3.02], [0.89, 8.37, 8.09], [2.32, 0.84, 4.0]]}}, "density": {"method": "The volume that VASP's r²SCAN+rVV10 gave after the learned potential's quench.", "known_error": "It was 4% from the measured density (root mean square) in 45 oxide glasses and dense films.", "g_per_cm3": 7.84}, "thermal_conductivity": {"method": "Calculated by the harmonic theory of Allen and Feldman, in r²SCAN+rVV10 without spin, by our plane-wave PAW DFT code. That relaxed the cell's atoms again at its volume, to 0.003 eV/Å, and found its force constants by perturbation theory, at 500 eV and Γ. They were interpolated to 4×4×4 wavevectors, with the long-ranged forces of the Born charges. A mode's diffusivity sums its couplings to the others by the heat flux, and we gave that sum's delta function a Gaussian's standard deviation of 1.1 meV, which is four spacings of the lower half of the modes. The modes have Bose–Einstein statistics, and the structure is frozen at every temperature. Anharmonicity, the long free paths of sound waves, any electrons' heat and a film's interfaces are left out.", "known_error": "It usually reads low, and it failed its check on films. For about 55 bulk oxide glasses at room temperature, it gave a median 0.8 of the measured value, and 0.65 to 1.1 for eight in ten. About a quarter of those were measured as diffusivities, which we multiplied by our own heat capacities. For 19 oxide and nitride films the median was 0.8 too, but that range was 0.5 to 1.6, and it predicted the changes between one laboratory's films no better than assuming none. In–Zn and In–Ga–Zn oxides read 0.45 to 0.75, and no oxide of Hf or Zr could be checked. Other temperatures are nearly unchecked, and the cold values can be much lower still, as Si₃N₄'s was at 100 K.", "at_300_k_w_per_m_k": 0.767, "along_x_y_and_z_at_300_k_w_per_m_k": [0.744, 0.748, 0.809], "by_temperature_w_per_m_k": {"100 K": 0.377, "150 K": 0.521, "200 K": 0.631, "250 K": 0.71, "300 K": 0.767, "400 K": 0.839, "500 K": 0.879, "600 K": 0.904}}, "dielectric_response": {"method": "Perturbation theory in r²SCAN+rVV10 by our DFT code, on a shifted 2×2×2 mesh, with the ions' part from the harmonic modes at Γ. One soft mode can dominate that part in a cell.", "known_error": "These weren't themselves checked against measurements. In 356 oxide cells both constants were a median 2% above those of a method in VASP, whose static constant erred by about 25% against measured oxides. That one was 1.6 to 1.8 times too high for five of nine films with much La or Zr, and only 0.4 to 0.6 of the four highest measured constants, those of Nb₂O₅, SrTa₂O₆, LaLuO₃ and a bismuth borate.", "electronic_dielectric_constant": 5.03, "static_dielectric_constant": 20.7, "mean_born_charges_e": {"Hf": 4.84, "Lu": 3.76, "N": -3.12, "O": -2.56, "Si": 3.51, "Zr": 4.88}}, "notes_on_the_results": {"remarks": ["1 of the 6 melts showed Bragg peaks at first, and ended amorphous only when cooled again, faster."]}, "run_times": ["r²SCAN+rVV10 relaxation, perturbation theory with a field and Allen–Feldman sums in our DFT code (105 atoms): 922 s on 16 vCPUs (AMD EPYC)."]}